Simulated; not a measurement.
{"formula": "SrZn2As2", "space_group": "P-3m1", "property": "point defect", "of": {"defect": "Zn vacancy"}, "method": {"name": "r²SCAN supercell at one k-point, searched from several starting structures in PBEsol, corrected for its size, and set against HSE06's band edges", "program": "VASP 6.6.1, with our DFT code for the band edges and the permittivity, and pydefect 0.10.1 for the correction", "known_error": "This sort of defect wasn't checked systematically, but donors' levels deeper than 0.1 eV were 0.4 eV from measured ones on average, and anion vacancies' 0.6 eV; formation energies were 0.5 eV off for Schottky and Frenkel pairs, nearly all in halides, and a like calculation of neutral oxygen vacancies was 0.8 eV off."}, "notes": ["Charges from +4 to −2 were calculated, in a supercell of 50 atoms whose images lie 10.3 Å apart. There, at one mean-value k-point, away from Γ, VASP relaxed 27 defect structures with PBEsol, and then, with r²SCAN, the best at each charge that the defect held. A relaxation stops, often at its first step in the second functional, once it is predicted to gain under 4 meV more in the first or 8 meV in the second, and that gain is counted. One that runs out of steps may have up to 50 meV left. The size correction (after Kumagai and Oba) uses a static permittivity of 17 to 20 by axis.", "At a charge of 0 or above, the vacancy's holes can bond the anions around it in many ways. So further starting structures brought those anions together, or moved one towards the empty site. The most promising new structures, if any, were also relaxed in r²SCAN, and count where it finds them clearly lower. A still lower one isn't ruled out."], "caution": "Some of these results are doubtful; see the notes after them.", "structure": {"cell": {"a": 4.214, "c": 7.271}, "sites": [["Sr", "1a", 0, 0, 0], ["Zn", "2d", "1/3", "2/3", 0.3713], ["As", "2d", "1/3", "2/3", 0.7278]], "relaxed_in": "r²SCAN", "starting_structure": "a calculated one from the Materials Project"}, "values": {"host_band_gap_eV": 1.14, "stable_charges": [0, -1, -2], "transition_levels": [{"charges": "0/-1", "above_valence_band_eV": 0.01, "below_conduction_band_eV": 1.13, "kind": "shallow acceptor"}, {"charges": "-1/-2", "above_valence_band_eV": 0.06, "below_conduction_band_eV": 1.08, "kind": "shallow acceptor"}], "formation_energy_with_fermi_level_at_valence_band_top_eV": {"0": 1.61, "-1": 1.63, "-2": 1.69}, "formation_energy_with_fermi_level_in_mid_gap_eV": 0.55, "growth_for_these_energies": {"favours_the_defect": "most", "chemical_potentials_from_elements_at_0_K_eV": {"Zn": -0.65}, "in_equilibrium_with": ["solid Sr₃As₄ from the Materials Project", "solid SrAs₃ from the Materials Project"]}, "opposite_growth": {"chemical_potentials_from_elements_at_0_K_eV": {"Zn": 0.0}, "in_equilibrium_with": ["solid Zn₃As₂ from the Materials Project", "solid Sr₄Zn₅₁ from the Materials Project"], "adds_to_formation_energy_eV": 0.64}}, "ground_state": {"method": "r²SCAN", "program": "our DFT code", "energy_above_hull_meV_per_atom": 0, "magnetic_order": "none"}, "notes_on_the_results": {"notes": ["Aligned by the mean electrostatic potential, HSE06's valence-band top lies 0.19 eV below r²SCAN's, and its conduction-band bottom 0.24 eV above r²SCAN's, whose gap is 0.71 eV with the supercell's settings. Unless it is said below, a deep level stays put while those edges move, so its depth changes by that edge's shift.", "The level (0/−1) is shallow: no deeper state of its hole was found by a search that began in PBEsol, and a hydrogen-like model with a calculated band mass of 0.37 free-electron masses binds it by roughly 0.015 eV. The level (−1/−2) is shallow: no deeper state of its hole was found by a search that began in PBEsol, and a hydrogen-like model with a calculated band mass of 0.37 free-electron masses binds it by roughly 0.06 eV.", "At a charge of −2, its 4 nearest As (at first 2.54 to 2.59 Å away) move about 0.05 Å outwards, and its 3 nearest Zn (at first 3.07 Å away) move about 0.15 Å inwards.", "At a charge of 0 it or the atoms near it can rearrange, but the best such structure that was found misses being stable by 0.66 eV where it comes nearest: its 4 nearest As (at first 2.54 to 2.59 Å away) move by up to 0.2 Å outwards and 0.6 Å inwards, and its 3 nearest Zn (at first 3.07 Å away) move about 0.15 Å inwards.", "These numbers aren't settled, and are only for information. With the Fermi level at the valence-band top, the formation energy came out at 3.69 eV at a charge of +4.", "With the Fermi level at the valence-band top, the formation energy is 3.15 eV at a charge of +3, 2.64 eV at +2 and 2.67 eV at +1. By these runs those charges are never stable, and in a larger cell the defect may not keep them.", "With the Fermi level less than 0.30 eV below the conduction-band bottom its energy is below zero, so it would form until it had pushed the Fermi level back.", "The remaining notes are on the crystal's structure and ground state.", "Learned potentials relaxed some other structures of this formula and put them higher, and DFT didn't calculate them, so one may still be lower.", "At its size, the gap in r²SCAN is typically 20 to 40% too narrow, by our tests, and can be under half the real one."]}, "run_times": {"this_property": ["Our DFT code, r²SCAN single point (5 atoms, 144 k-points): 5 s on 4 vCPUs (Intel Xeon 6975P-C).", "Our DFT code, HSE06 single point with band energies (5 atoms, 196 k-points, bands at 2 k-points): 94 s on 16 vCPUs (AMD EPYC 7R43).", "Our DFT code, r²SCAN single point with band energies (5 atoms, 196 k-points, bands at 4 k-points): 3 s on 4 vCPUs (Intel Xeon 6975P-C).", "Our DFT code, r²SCAN DFPT Γ-point phonons, permittivity and Born charges with their ground state (5 atoms, 375 k-points, further k-points of its own for the field's response): 43 s on 16 vCPUs (AMD EPYC).", "pydefect, finite-size charge corrections, 27 runs: 2 to 5 s each on 4 vCPUs, summing to 74 s.", "Its runs, timed or not, include those on the perfect crystal, and any on an element, but not those behind its hull of competing phases."]}}